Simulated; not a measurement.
{"formula": "Ca5As4", "space_group": "Cmce", "property": "Seebeck coefficient against doping and temperature", "of": {"carriers": "holes"}, "method": {"name": "Boltzmann equation at a constant relaxation time, on r²SCAN's bands with spin–orbit coupling and without rVV10", "program": "The DFT code and BoltzTraP2 26.3.1", "known_error": "In our tests on 18 doped crystals with gaps under 1 eV in r²SCAN, it missed 76 measured coefficients by 24 μV/K in the median, and nine in ten by under 100."}, "notes": ["BoltzTraP2 interpolated the bands from 429 k-points that symmetry leaves distinct, and misses further points near the edges by about 2 meV.", "Each mass is that of one parabolic band with as many holes and the same conductivity or Seebeck coefficient. Those are of the holes alone, and count the undoped crystal's own among them.", "While one sign of carrier conducts, the coefficient depends on how the relaxation time changes with energy, and not on its length. The second set of values has scattering in proportion to the density of states, which in doped crystals missed measurements by more, nearly always falling short, and sometimes had the wrong sign.", "The highest power factor is sought among the dopings of 10¹⁷ to 10²¹ per cm³ that give the coefficient the carriers' own sign, and leave the Fermi level within 0.5 eV of the gap.", "Doping only moves the Fermi level in the static crystal's bands, which is crude at 10²¹ per cm³. Phonon drag and polarons are left out, and whether the crystal can be so doped or so heated isn't calculated."], "caution": "Some of these results are doubtful; see the notes after them.", "values": {"net_doping_per_cm3": [1e+18, 1e+19, 1e+20, 1e+21], "seebeck_coefficient_microvolt_per_K": {"300 K": [471, 276, 109, 27], "600 K": [60, 322, 181, 54], "900 K": [-64, 20, 205, 81]}, "seebeck_coefficient_with_scattering_by_density_of_states_microvolt_per_K": {"300 K": [415, 223, 63, -12], "600 K": [353, 298, 122, -7], "900 K": [193, 211, 160, 9]}, "seebeck_coefficient_by_axis_microvolt_per_K": {"a": {"300 K": [461, 265, 83, 186], "600 K": [339, 316, 132, 184], "900 K": [247, 262, 212, 190]}, "b": {"300 K": [472, 278, 111, 25], "600 K": [8, 316, 184, 50], "900 K": [-110, -23, 200, 76]}, "c": {"300 K": [471, 277, 111, 24], "600 K": [75, 326, 184, 50], "900 K": [-46, 37, 208, 76]}}, "conductivity_over_relaxation_time_1e18_per_ohm_m_s": {"300 K": [0.041, 0.41, 3.8, 21], "600 K": [0.15, 0.38, 3.3, 19], "900 K": [1.0, 1.1, 2.8, 17]}, "conductivity_over_relaxation_time_by_axis_1e18_per_ohm_m_s": {"a": {"300 K": [0.0096, 0.095, 0.8, 0.87], "600 K": [0.02, 0.07, 0.54, 1.9], "900 K": [0.099, 0.12, 0.41, 2.4]}, "b": {"300 K": [0.046, 0.46, 4.3, 25], "600 K": [0.18, 0.44, 3.8, 23], "900 K": [1.3, 1.3, 3.3, 20]}, "c": {"300 K": [0.068, 0.67, 6.2, 37], "600 K": [0.25, 0.63, 5.5, 34], "900 K": [1.7, 1.8, 4.8, 29]}}, "undoped_seebeck_coefficient_microvolt_per_K": {"300 K": -4, "600 K": -49, "900 K": -74}, "undoped_seebeck_coefficient_with_scattering_by_density_of_states_microvolt_per_K": {"300 K": 727, "600 K": 339, "900 K": 190}, "undoped_seebeck_coefficient_by_axis_microvolt_per_K": {"a": {"300 K": 491, "600 K": 310, "900 K": 244}, "b": {"300 K": -78, "600 K": -106, "900 K": -120}, "c": {"300 K": 0, "600 K": -32, "900 K": -55}}, "undoped_conductivity_over_relaxation_time_1e18_per_ohm_m_s": {"300 K": 0.00055, "600 K": 0.14, "900 K": 1.0}, "undoped_conductivity_over_relaxation_time_by_axis_1e18_per_ohm_m_s": {"a": {"300 K": 9e-05, "600 K": 0.017, "900 K": 0.097}, "b": {"300 K": 0.00066, "600 K": 0.18, "900 K": 1.3}, "c": {"300 K": 0.00091, "600 K": 0.23, "900 K": 1.7}}, "undoped_carriers_of_each_sign_per_cm3": {"300 K": 7400000000000000.0, "600 K": 2.2e+18, "900 K": 1.8e+19}, "fermi_level_below_the_valence_band_top_eV": {"300 K": [-0.08, -0.01, 0.08, 0.32], "600 K": [-0.16, -0.09, 0.05, 0.3], "900 K": [-0.15, -0.13, 0.0, 0.26]}, "conductivity_mass_in_electron_masses": {"300 K": [0.68, 0.69, 0.75, 1.4], "600 K": [0.8, 0.8, 0.86, 1.5], "900 K": [0.99, 0.99, 1.0, 1.7]}, "seebeck_mass_in_electron_masses": {"300 K": [0.84, 0.84, 0.86, 0.89], "600 K": [0.87, 0.87, 0.88, 0.92], "900 K": [0.9, 0.9, 0.91, 0.95]}, "highest_power_factor_over_relaxation_time_1e10_W_per_m_K2_s": {"300 K": 4.6, "600 K": 11, "900 K": 16}, "doping_at_that_power_factor_per_cm3": {"300 K": 6e+19, "600 K": 1e+20, "900 K": 3e+20}, "seebeck_coefficient_at_that_power_factor_microvolt_per_K": {"300 K": 137, "600 K": 154, "900 K": 150}, "gap_of_these_bands_eV": 0.48}, "structure": {"cell": {"a": 15.214, "b": 7.676, "c": 7.705}, "sites": [["Ca", "4a", 0, 0, 0], ["Ca", "16g", 0.1469, 0.1686, 0.3364], ["As", "8d", 0.1971, 0, 0], ["As", "8f", 0, 0.1155, 0.6155]], "relaxed_in": "r²SCAN+rVV10", "starting_structure": "a calculated one from the Open Quantum Materials Database"}, "ground_state": {"method": "r²SCAN+rVV10", "program": "dft", "energy_above_hull_meV_per_atom": 0, "magnetic_order": "none"}, "notes_on_the_results": {"notes": ["The undoped crystal's own electrons and holes change the coefficient by 10 μV/K or more up to 10¹⁹ per cm³ at 600 K and up to 10²⁰ at 900 K, and the second set's often at heavier doping and lower temperature too. Those values, of which some even have their sign reversed, hang on the gap, and on giving electrons and holes the same relaxation time. r²SCAN usually makes a gap too narrow. HSE06 gives these bands a gap of 0.80 eV.", "The bands have a gap of 0.48 eV, against a gap of 0.48 eV without spin–orbit coupling.", "Within 0.3 eV of their top, the valence bands have maxima at the zone-boundary point k = (1, 0, 0) (one valley). Here k is in the reciprocal axes of the conventional cell. Valleys with a barrier of under 15 meV between them count as one.", "The undoped values hang on the gap, and the coefficient above all on the assumption that electrons and holes have the same relaxation time. At 300, 600 and 900 K the two sets disagree even in its sign, so the bands alone don't settle it. At 300 K they hold only for a perfect crystal, since a real one's defects can outnumber so few carriers.", "The values without an axis are for grains of all orientations side by side. It can conduct under 5% as well along a as it does at best, so the coefficient there is of little use, and a few carriers of the other sign can set it.", "The remaining notes are on the crystal's structure and ground state.", "In r²SCAN+rVV10, a gap as narrow as this crystal's is often half the real one, or less."]}, "run_times": {"this_property": ["r²SCAN single point, 2 runs (18 atoms): 11 s (3×3×3 k-mesh) and 23 s (90 k-points) on 4 vCPUs (AMD EPYC).", "r²SCAN single point with band energies, 3 runs (18 atoms, 48 k-points): from 14 s (bands at 33 k-points) to 21 s (bands at 78 k-points) on 16 vCPUs (AMD EPYC), summing to 52 s.", "r²SCAN single point with band energies, 2 runs (18 atoms, 48 k-points): 21 s (bands at 7 k-points) and 24 s (bands at 12 k-points) on 4 vCPUs (AMD EPYC).", "r²SCAN+SOC single point with band energies, 5 runs (18 atoms, 48 k-points): from 88 s (bands at 24 k-points) to 3.0 min (bands at 129 k-points) on 16 vCPUs (Intel Xeon), summing to 12 min.", "BoltzTraP2, band interpolation and Boltzmann transport (18 atoms, 10 bands, 429 irreducible k-points): 11 s on 4 vCPUs (AMD EPYC).", "BoltzTraP2, band interpolation and search for valleys (18 atoms, 10 bands, 429 irreducible k-points): 8 s on 4 vCPUs (AMD EPYC).", "Together these used 3.4 vCPU-hours."]}}